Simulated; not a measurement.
{"formula": "YScPt2Sb2", "space_group": "Pm", "property": "refractive index and optical absorption", "method": {"name": "r²SCAN by independent particles, moved to HSE06's gap, without excitons, local fields, phonons or spin–orbit coupling", "program": "dft", "known_error": "In our tests on 54 crystals with direct gaps over 1.2 eV, it missed the refractive index measured below the gap by 3% on average, while Abbe numbers were about a quarter too high, and absorption near the edge was often only half the measured."}, "notes": ["If p, d or f levels of Pt and Sb form a band edge, spin–orbit coupling mixes them, which can brighten a weak or forbidden transition, though not one that parity forbids.", "The onsets share the error of HSE06's gap. In our tests on nine compounds of Pd, Pt or Ir without moments, none an oxide, fluoride or chloride, HSE06 missed the measured gap by 0.3 eV on average, either way.", "The remaining notes are on the crystal's structure and ground state.", "With spin–orbit coupling a gap in r²SCAN is usually too narrow, so it needn't be nearer the real one than the gap without."], "caution": "Some of these results are doubtful; see the notes after them.", "structure": {"cell": {"a": 9.158, "b": 4.574, "c": 13.724, "beta": 109.41}, "sites": [["Y", "1a", 0, 0, 0], ["Y", "1a", 0.2502, 0, 0.498], ["Y", "1a", 0.5024, 0, 0.9998], ["Y", "1b", 0.1242, 0.5, 0.7469], ["Sc", "1a", 0.7472, 0, 0.496], ["Sc", "1b", 0.3766, 0.5, 0.2498], ["Sc", "1b", 0.6262, 0.5, 0.7463], ["Sc", "1b", 0.8747, 0.5, 0.2502], ["Pt", "1a", 0.1875, 0, 0.8737], ["Pt", "1a", 0.4418, 0, 0.3701], ["Pt", "1a", 0.6859, 0, 0.8661], ["Pt", "1a", 0.9294, 0, 0.3708], ["Pt", "1b", 0.0665, 0.5, 0.133], ["Pt", "1b", 0.3244, 0.5, 0.6264], ["Pt", "1b", 0.5679, 0.5, 0.1322], ["Pt", "1b", 0.8036, 0.5, 0.6178], ["Sb", "1a", 0.1258, 0, 0.2512], ["Sb", "1a", 0.3793, 0, 0.7484], ["Sb", "1a", 0.6262, 0, 0.2504], ["Sb", "1a", 0.8694, 0, 0.7433], ["Sb", "1b", 0.2524, 0.5, 0.0032], ["Sb", "1b", 0.5019, 0.5, 0.495], ["Sb", "1b", 0.751, 0.5, 0.9988], ["Sb", "1b", 0.994, 0.5, 0.4956]], "relaxed_in": "r²SCAN", "starting_structure": "a calculated one from the Open Quantum Materials Database"}, "values": {"refractive_index_at_long_wavelengths": 4.03, "electronic_permittivity": 16.3, "refractive_index_at_589_nm": 4.81, "refractive_index_at_589_nm_by_polarisation": {"at 33° from c": 4.79, "at 13° from a": 4.82, "along b": 4.82}, "birefringence_at_long_wavelengths": 0.027, "birefringence_at_589_nm": 0.034, "abbe_number": null, "onset_of_direct_absorption_at_1_per_μm_eV": 0.96, "onset_above_band_gap_eV": 0.11, "onset_of_direct_absorption_at_10_per_μm_eV": 1.51, "direct_absorption_at_589_nm_per_μm": 31, "efficiency_of_an_ideal_solar_cell_0.5_μm_thick_by_direct_absorption_percent": 26.2}, "ground_state": {"method": "r²SCAN", "program": "dft", "energy_above_hull_meV_per_atom": 10, "magnetic_order": "none"}, "notes_on_the_results": {"notes": ["Every transition is moved up by 0.17 eV, which makes the least direct gap 0.86 eV, as in HSE06. That is also its band gap.", "The transition across r²SCAN's least direct gap, at Γ, is weak: its Kane energy 2|p|²/m is 0.07 eV, as a mean over polarisations. That is summed over the 3 transitions within about 0.03 eV of the lowest. The first transition at that point whose mean Kane energy is 1 eV or more lies 0.07 eV higher.", "The polarisations' onsets lie close together: their spread, from where one reaches 1 per μm to where all do, is 0.02 eV.", "Up to 8 eV, the mean ε₂, smoothed by 0.1 eV, has peaks of 23 at 3.0 eV and 11 at 5.6 eV.", "Light of 589 nm lies above the direct gap, so the index there is the real part of a complex one, which we haven't tested and which can change fast with the wavelength. The mean index doesn't rise from 656 nm to 486, where it is 4.85 and 4.55, so it has no Abbe number.", "Sunlight (AM1.5G) offers 52.2 mA/cm² above the band gap of 0.86 eV, of which a film 500 nm thick on a mirror, with no reflection at its front, absorbs 49.9. With only the radiative loss of a perfect absorber with that gap, a film's efficiency would be 26.2%.", "Spin–orbit coupling, which is left out, narrows the least direct gap by 0.17 eV, and may move the onsets by as much.", "The remaining notes are on the crystal's structure and ground state.", "The ground state's band edges weren't searched for again with spin–orbit coupling, so its gap with that may be too wide.", "Without spin–orbit coupling, a narrow gap in r²SCAN of a compound of Sb, Te, Hg or Tl can be too wide as well as too narrow."]}, "run_times": {"this_property": ["HSE06 single point with band energies (24 atoms, 30 k-points, bands at 6 k-points): 54 s on 32 vCPUs (AMD EPYC).", "r²SCAN single point with independent-particle optics (24 atoms, 60 k-points, 30-point k-mesh for the optics, 357 bands, k·p interpolation between the k-points): 94 s on 16 vCPUs (AMD EPYC).", "r²SCAN single point with independent-particle optics (24 atoms, 60 k-points, 1 k-point for the optics, 115 empty bands): 64 s on 16 vCPUs (AMD EPYC).", "Together these used 71 vCPU-minutes."]}}